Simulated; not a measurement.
{"formula": "Ra2PuN3", "space_group": "Cmcm", "property": "band gap", "method": {"name": "HSE06, without phonons or spin–orbit coupling", "program": "dft", "known_error": "We have no test on such magnets, and in our tests on four magnetic dioxides of actinides HSE06 missed the measured gap by 0.3 eV on average."}, "notes": ["Whether the gap is direct is judged in the zone of the magnetic cell, which is twice as large as the crystal's primitive cell and folds its bands.", "Spin–orbit coupling, which is left out, splits a partly filled f shell, and may change this gap markedly.", "The remaining notes are on the crystal's structure and ground state.", "Nearly all the compounds of Ra from which the hull is built are copies of like elements' compounds, so a missing competing phase is likelier than usual.", "A partly filled 5f shell has several states in r²SCAN, and a calculation can end in one that is up to 0.1 eV per atom above the lowest, with another gap and another ranking of the magnetic orders.", "r²SCAN puts the filled 5f levels of plutonium too high and the empty ones too low, so the real gap may be much wider than r²SCAN's.", "r²SCAN can choose the wrong magnetic order, or give one to a crystal that really has none."], "caution": "The crystal's structure or ground state is in some doubt; see the notes after the results.", "values": {"band_gap_eV": 0.89, "gap_type": "direct", "least_direct_gap_eV": 0.89, "band_gap_with_spin_orbit_eV": null}, "structure": {"cell": {"a": 13.97, "b": 6.127, "c": 6.282}, "sites": [["Ra", "8g", 0.1504, 0.2252, 0.25], ["Pu", "4c", 0, 0.7518, 0.25], ["N", "4a", 0, 0, 0], ["N", "8g", 0.139, 0.7201, 0.25]], "relaxed_in": "r²SCAN", "starting_structure": "a guess, made by putting other elements into another crystal's structure, with its cell estimated from like compounds, by learned potentials and a fit to DFT's volumes"}, "ground_state": {"method": "r²SCAN", "program": "dft", "energy_above_hull_meV_per_atom": 0, "band_gap_eV": 0.48, "band_gap_with_spin_orbit_eV": 0.36, "magnetic_order": "antiferromagnetic"}, "notes_on_the_results": {"notes": ["HSE06 with spin–orbit coupling isn't set up here for magnets. The change that the coupling makes in r²SCAN would leave a gap of 0.77 eV, but what it does to this partly filled shell there needn't hold in HSE06.", "The remaining notes are on the crystal's structure and ground state.", "The ground state's moments on plutonium are the spins alone, without the orbital moments that spin–orbit coupling brings. The real moments on plutonium, and their order, may be quite different, or they may vanish.", "The ground state's band edges weren't searched for again with spin–orbit coupling, so its gap with that may be too wide."]}, "run_times": {"this_property": ["HSE06 single point with band energies, 2 runs (24 atoms, 8 k-points, bands at 3 k-points, spin-polarised): 7.3 to 13 min each on 32 vCPUs (Intel Xeon).", "PBEsol+U single point, 2 runs (24 atoms, 8 k-points, spin-polarised): 37 to 56 s each on 4 vCPUs (Intel Xeon).", "PBEsol+U search for the lowest filling of the orbitals (24 atoms, 8 k-points, spin-polarised, light settings): 6.3 min on 4 vCPUs (Intel Xeon).", "Together these used 11 vCPU-hours."]}}